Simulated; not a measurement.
{"formula": "BaAgZn", "space_group": "P-6m2", "property": "relaxed structure and formation energy", "method": {"name": "r²SCAN", "program": "dft", "known_error": "On alloys and other crystals with few anions or none in our tests, it missed measured formation enthalpies by 0.05 eV per atom and volumes by 1.5% on average. Its competing phases and elements may have used any of our builds. Put on one zero, their energies agreed within 0.13 meV per atom in nine of ten, but about one magnetic run in fifty ended in another state."}, "notes": ["A learned potential took the relaxation's first steps, and DFT finished it. No distortion of lower symmetry was looked for, except any that an order of spins or orbitals brings, so the crystal may be unstable against one.", "The hull is built from a list of measured and predicted phases of these elements, in the same method. Most of those were relaxed by a learned potential and then loosely by DFT, which in a few left the potential's cell as it was.", "In our tests the cohesive energies of 22 transition metals missed by 0.4 eV per atom on average, and a compound carries its elements' errors in proportion.", "The states at the Fermi level are averaged over about 0.1 eV.", "The formation energy is relative to bcc Ba, fcc Ag and hcp Zn."], "caution": "Some of these results are doubtful; see the notes after them.", "values": {"formation_energy_eV_per_atom": -0.248, "energy_above_hull_meV_per_atom": 20, "cohesive_energy_eV_per_atom": 2.37, "band_gap_eV": 0.0, "states_at_fermi_level_per_eV_per_atom": 0.68, "unenhanced_sommerfeld_coefficient_mJ_per_K2_per_mol_of_atoms": 1.59, "density_g_per_cm3": 5.93, "volume_Å3_per_atom": 28.99, "magnetic_order": "none", "dimensions_of_bonding": 3, "is_polar": false, "nearest_neighbours_Å": {"Ag–Zn": 2.71, "Ba–Ag": 3.54}, "neighbours": {"Ba": "6 Ag at 3.54 Å and 6 Zn at 3.54 Å", "Ag": "3 Zn at 2.71 Å and 6 Ba at 3.54 Å", "Zn": "3 Ag at 2.71 Å and 6 Ba at 3.54 Å"}, "lowest_mixture_of_other_formulas": [{"formula": "BaAg", "space_group": "Pnma", "share_of_atoms": 0.4, "formation_energy_eV_per_atom": -0.267, "structure_is_from": "the Materials Project"}, {"formula": "BaZn5", "space_group": "Cmcm", "share_of_atoms": 0.4, "formation_energy_eV_per_atom": -0.26, "structure_is_from": "the Materials Project"}, {"formula": "BaAg2", "space_group": "P6/mmm", "share_of_atoms": 0.2, "formation_energy_eV_per_atom": -0.291, "structure_is_from": "the Materials Project"}], "energy_above_that_mixture_meV_per_atom": 20}, "structure": {"cell": {"a": 4.698, "c": 4.549}, "sites": [["Ba", "1a", 0, 0, 0], ["Ag", "1d", "1/3", "2/3", 0.5], ["Zn", "1f", "2/3", "1/3", 0.5]], "relaxed_in": "r²SCAN", "before_relaxation": {"source": "a calculated one from the Alexandria database", "space_group": "P-6m2", "cell": {"a": 4.774, "c": 4.507}, "sites": [["Ba", "1a", 0, 0, 0], ["Ag", "1d", "1/3", "2/3", 0.5], ["Zn", "1f", "2/3", "1/3", 0.5]]}}, "notes_on_the_results": {"notes": ["The BaAg₂ in the mixture lies 7 meV per atom below a measured form, which is in space group Imma (COD 2009180).", "Learned potentials relaxed some other structures of this formula and put them higher, and DFT didn't calculate them, so one may still be lower. The nearest is in space group C2/m, and is estimated to lie about 25 meV per atom higher.", "The relaxed crystal is itself among the listed phases, one from Alexandria.", "No lower state came from starting with parallel or opposed spins."]}, "run_times": {"relaxation_and_ground_state": ["The learned potential PET-MAD, first guess at the structure, which DFT may not use (3 atoms): 11 s on 4 vCPUs (AMD EPYC).", "r²SCAN single point, 8 runs: from 7 s (3 atoms, 5×5×5 k-mesh, spin-polarised) to 33 s (6 atoms, 256 k-points, spin-polarised, light settings) on 4 vCPUs (AMD EPYC), summing to 2.2 min.", "r²SCAN relaxation (3 atoms, 8×8×8 k-mesh, 5 steps): 11 s on 4 vCPUs (AMD EPYC).", "r²SCAN relaxation (3 atoms, 2,940 k-points, 5 steps): 10 s on 16 vCPUs (AMD EPYC).", "r²SCAN single point with band energies (3 atoms, 9×9×9 k-mesh, bands at 210 k-points): 15 s on 4 vCPUs (AMD EPYC).", "Together these used 14 vCPU-minutes."]}}